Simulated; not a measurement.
{"formula": "LaTiO3", "space_group": "R-3c", "property": "band gap", "method": {"name": "HSE06, without phonons or spin–orbit coupling", "program": "dft", "known_error": "In our tests on seven magnetic oxides of Ti or V, HSE06's gap was 0.9 to 2.2 eV wider than the measured one."}, "notes": ["HSE06 can hold up moments and open a false gap in a compound that is really a metal, as many with one d electron or a mixed valence are.", "Coordinates of k are in the reciprocal axes of the conventional cell.", "The remaining notes are on the crystal's structure and ground state.", "r²SCAN+U can choose the wrong magnetic order, or give one to a crystal that really has none.", "A U can give moments to a compound with one d electron that really has none, as it does the metal SrVO₃, and VO₂, whose ions really pair."], "values": {"band_gap_eV": 1.95, "gap_type": "indirect", "valence_top_at": "zone-boundary point k = (0, 0, 1.5)", "conduction_bottom_at": "Γ", "least_direct_gap_eV": 2.45, "least_direct_gap_at": "Γ", "sizes_of_the_largest_moments_within_atomic_spheres_μB": {"Ti": 0.65}}, "measured": ["Measured on LaTiO3 (orthorhombic perovskite, Pnma): band gap 0.2 eV (Mott gap).", "Measured on LaTiO3 (orthorhombic perovskite, Pbnm, Pnma): band gap 0.2 eV.", "Measured on LaTiO3 (Pnma): band gap 0.2 eV (300 K, optical conductivity).", "Measured on LaTiO3 (orthorhombic perovskite, GdFeO3-type, Pnma): ordered moment 0.57 μB (for Ti, neutron powder diffraction).", "Measured on LaTiO3 (orthorhombic distorted perovskite, Pnma): ordered moment 0.45 μB (for Ti).", "Measured on LaTiO3 (orthorhombic, Pnma): ordered moment 0.45 μB (for Ti, 10 K)."], "structure": {"cell": {"a": 5.749, "c": 13.13}, "sites": [["La", "6a", 0, 0, 0.25], ["Ti", "6b", 0, 0, 0], ["O", "18e", 0.4184, 0, 0.25]], "relaxed_in": "r²SCAN+U (U = 1.4 eV on Ti)", "starting_structure": "a calculated one from the Open Quantum Materials Database"}, "ground_state": {"method": "r²SCAN+U", "program": "dft", "energy_above_hull_meV_per_atom": 11, "band_gap_eV": 1.11, "magnetic_order": "antiferromagnetic"}, "notes_on_the_results": {"notes": ["The remaining notes are on the crystal's structure and ground state.", "The crystal lies 11 meV per atom above another structure of this formula, a measured one (COD 1532652) in space group Pnma."]}, "run_times": {"this_property": ["HSE06 single point with band energies (10 atoms, 4×4×4 k-mesh, bands at 3 k-points, spin-polarised): 28 s on 16 vCPUs (AMD EPYC)."]}}